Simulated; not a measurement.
{"formula": "C6H4O4N2·2H2O", "space_group": "P-1", "property": "refractive index and optical absorption", "method": {"name": "r²SCAN+rVV10 by independent particles, moved to HSE06's gap, without excitons, local fields, phonons or spin–orbit coupling", "program": "dft", "known_error": "In our tests on three crystals of molecules or rare-gas atoms the refractive index was 6 to 9% too high, partly because their relaxed cells are denser than the measured ones."}, "notes": ["Local fields, which are strong in a molecule or a molecular ion, would lower the index most along its bonds, and can halve the birefringence, though they hardly changed a carbonate's.", "The onsets rest on HSE06's gap, which is too narrow in such crystals, and leave out excitons, which lower a real edge and so take back much of that error, or reverse it. In our two tests, that gap lay 0.3 and 0.4 eV above the measured edge of absorption.", "Coordinates of k are in the reciprocal axes of the conventional cell.", "The remaining notes are on the crystal's structure and ground state.", "A measured crystal that otherwise matches it is reported with a distortion to a lower symmetry, which the calculated one lacks.", "In a crystal of molecules, the gap in r²SCAN+rVV10 was typically 35 to 45% narrower than by G₀W₀ in our tests."], "values": {"refractive_index_at_long_wavelengths": 1.73, "electronic_permittivity": 2.99, "refractive_index_at_589_nm": 1.77, "refractive_index_at_589_nm_by_polarisation": {"at 29° from a": 1.47, "at 36° from b": 1.84, "at 38° from c": 1.97}, "birefringence_at_long_wavelengths": 0.449, "birefringence_at_589_nm": 0.504, "abbe_number": 24, "onset_of_direct_absorption_at_1_per_μm_eV": 4.03, "onset_above_band_gap_eV": 0.12, "onset_of_direct_absorption_at_10_per_μm_eV": 4.54, "direct_absorption_at_589_nm_per_μm": 0, "efficiency_of_an_ideal_solar_cell_0.5_μm_thick_by_direct_absorption_percent": 0.0}, "structure": {"cell": {"a": 6.524, "b": 5.063, "c": 6.767, "alpha": 100.7, "beta": 118.34, "gamma": 98.13}, "sites": [["C", "2i", 0.1072, 0.9846, 0.2191], ["C", "2i", 0.1966, 0.2057, 0.1611], ["C", "2i", 0.2308, 0.9726, 0.4669], ["H", "2i", 0.2229, 0.5166, 0.8902], ["H", "2i", 0.2323, 0.7352, 0.6634], ["H", "2i", 0.3563, 0.3716, 0.2919], ["H", "2i", 0.4461, 0.7737, 0.0572], ["O", "2i", 0.1476, 0.7381, 0.4903], ["O", "2i", 0.311, 0.696, 0.8962], ["O", "2i", 0.3934, 0.1699, 0.6267], ["N", "2i", 0.0887, 0.2196, 0.9419]], "relaxed_in": "r²SCAN+rVV10", "starting_structure": "a measured one from the Crystallography Open Database"}, "ground_state": {"method": "r²SCAN+rVV10", "program": "dft", "energy_above_hull_meV_per_atom": 164, "magnetic_order": "none"}, "notes_on_the_results": {"notes": ["Every transition is moved up by 1.20 eV, which makes the least direct gap 3.98 eV, as in HSE06. The band gap in HSE06 is 3.91 eV, and without phonons nothing is absorbed between the two.", "The transition across r²SCAN+rVV10's least direct gap, at a point near k = (−0.07, 0.21, 0.04), is weak: its Kane energy 2|p|²/m is 0.03 eV, as a mean over polarisations. The first transition at that point whose mean Kane energy is 1 eV or more lies 0.59 eV higher.", "Some polarisation reaches 1 per μm at 3.99 eV, and each has done so by 4.59 eV. But they don't all reach it at once until 4.92 eV.", "Up to 11 eV, the mean ε₂, smoothed by 0.1 eV, has 6 peaks, of which the lowest in energy and the most prominent are 2.5 at 4.7 eV, 2.0 at 6.0 eV, 2.3 at 7.9 eV and 1.2 at 9.5 eV.", "The remaining notes are on the crystal's structure and ground state.", "Its volume ends 10% smaller than in the measured structure from which it began. The calculation leaves out thermal and zero-point expansion.", "The crystal's relaxation began in space group P-1 with 44 atoms in the primitive cell, and ended within 0.03 Å of a smaller cell in that group."]}, "run_times": {"this_property": ["HSE06 single point with band energies (22 atoms, 60 k-points, bands at 7 k-points): 8 s on 16 vCPUs (AMD EPYC).", "r²SCAN+rVV10 single point with independent-particle optics (22 atoms, 96 k-points, 48-point k-mesh for the optics, 89 bands, k·p interpolation between the k-points): 11 s on 16 vCPUs (AMD EPYC).", "r²SCAN+rVV10 single point with independent-particle optics (22 atoms, 96 k-points, 1 k-point for the optics, 31 empty bands): 9 s on 16 vCPUs (Intel Xeon).", "Together these used 7.5 vCPU-minutes."]}}